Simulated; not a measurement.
{"formula": "Ni2ZrAl", "space_group": "Fm-3m", "property": "relaxed structure and ground state", "method": {"name": "PBEsol", "program": "VASP 6.6.1", "in_general": "The crystal is relaxed with density functional theory in VASP, a plane-wave PAW code, using PBEsol, a GGA functional, with spin. DFT starts from a learned potential's guess (PET-MAD or PET-OMat) where that lies near the starting structure, and from the starting structure too where the guess goes far. A few collinear magnetic orders are tried wherever a moment survives, and the relaxation keeps the starting symmetry unless such an order lowers it. All this is at 0 K, for perfectly ordered crystals, without zero-point energy, spin–orbit coupling, a Hubbard U or long-range dispersion forces. VASP gives the energies, forces and stresses, and our own optimiser moves the atoms and the cell, with the stress corrected for the finite cutoff."}, "values": {"volume_Å3_per_atom": 13.9, "density_g_per_cm3": 7.04, "formation_energy_eV_per_atom": -0.623, "band_gap_eV": 0.0, "magnetic_order": "none"}, "structure": {"cell": {"a": 6.058}, "sites": [["Ni", "8c", 0.25, 0.25, 0.25], ["Zr", "4a", 0, 0, 0], ["Al", "4b", 0.5, 0.5, 0.5]], "relaxed_in": "PBEsol", "starting_structure": "a calculated one from the Materials Project", "before_relaxation": {"space_group": "Fm-3m", "cell": {"a": 6.08}, "sites": [["Ni", "8c", 0.25, 0.25, 0.25], ["Zr", "4a", 0, 0, 0], ["Al", "4b", 0.5, 0.5, 0.5]]}}, "notes_on_the_results": {"notes": ["Relaxed Ni₂ZrAl: space group Fm-3m, 4 atoms in the primitive cell, 13.90 Å³ per atom, 7.04 g/cm³", "Neighbours: Ni has 4 Zr at 2.62 Å, 4 Al at 2.62 Å and 6 Ni at 3.03 Å. Zr has 8 Ni at 2.62 Å and 6 Al at 3.03 Å. Al has 8 Ni at 2.62 Å and 6 Zr at 3.03 Å.", "Formation energy: −0.623 eV per atom, from ferromagnetic fcc Ni (space group Fm-3m), hcp Zr (space group P6_3/mmc) and fcc Al (space group Fm-3m).", "Magnetism: no moments. No lower state came from starting with parallel or opposed spins.", "Band gap (PBEsol): none, so it is a metal. The density of states at the Fermi level, averaged over about 0.1 eV, is 0.82 per eV per atom."]}, "run_times": {"this_calculation": ["VASP, PBEsol single point, 9 runs (light settings): from 12 s (4 atoms, 432 k-points) to 78 s (8 atoms, 216 k-points, spin-polarised) on 16 vCPUs, summing to 5.2 min.", "The learned potential PET-OMat, finite-difference Hessian to precondition DFT's relaxation, 2 runs (4 atoms): 9 to 11 s each on 4 vCPUs (Intel Xeon).", "VASP, PBEsol relaxation, 2 runs (4 atoms): 29 s (7×7×7 k-mesh, 3 steps) and 1.7 min (2,000 k-points, 8 steps) on 16 vCPUs (Intel Xeon).", "VASP, PBEsol single point with band energies (4 atoms, 9×9×9 k-mesh, bands at 72 k-points): 21 s on 16 vCPUs (AMD EPYC).", "Together these used 2.1 vCPU-hours."]}}